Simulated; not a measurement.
{"formula": "Sc2PtZn", "space_group": "P4/mmm", "property": "orbital make-up of the electronic states", "method": {"name": "r²SCAN, with Löwdin's projections of the states", "program": "our DFT code", "known_error": "In our tests on 61 crystals, our DFT code and VASP agreed within 0.05 eV on a centre and 1 point on a share nine times in ten, but another choice of orbitals often changes a share by 10 to 60% of itself, and typically moves a centre by 0.1 eV, or by 0.3 for an early metal's d and 0.7 for a metal's p."}, "notes": ["Our DFT code projects the states on free atoms' orbitals, made orthogonal by Löwdin's method, and our own script averages over energy, so counts and shares are approximate.", "A shell's centre is the mean energy of the middle 80% of its filled states, over all its element's atoms, and its marks are the means around their 10% and 90% points. Its count includes its share of the bonds, so a formally empty shell has one too.", "In our tests against measurement (in arXiv:1505.05245 and arXiv:2007.11150), r²SCAN put the d states of Zn and Cd 1.6 to 3.2 eV too high.", "Energies are from the Fermi level, and states are counted down to −12 eV, or −17 for Sc 3d and Zn 3d. A shell may have gaps between its marks, so its centre is a mean and needn't be a level. Weight in a distant band can pull a mark far out, and the centre too.", "Densities of states are of both spins, and are converged to about 5%, except beside narrow peaks and in dips. Those at the Fermi level are averaged over about 0.1 eV, so beside a steep edge they take in its tail.", "The rest of the states lies in shells that aren't named, such as most elements' outer s, or in no orbital, as between the atoms. Most metals' empty p shells aren't projected on, so their neighbours' counts and shares take in part of that weight.", "The d shell of Sc is wide enough to take in part of the neighbours' states, so its weight in the filled states and at the Fermi level can be too high.", "These states are calculated without spin–orbit coupling, which would split Pt 5d."], "structure": {"cell": {"a": 4.637, "c": 3.329}, "sites": [["Sc", "2e", 0, 0.5, 0.5], ["Pt", "1a", 0, 0, 0], ["Zn", "1c", 0.5, 0.5, 0]], "relaxed_in": "r²SCAN", "starting_structure": "a calculated one from the Open Quantum Materials Database"}, "values": {"filled_shells": {"Sc 3d": {"electrons_per_atom": 2.0, "centre_eV": -2.2, "lower_mark_eV": -4.9, "upper_mark_eV": -0.3}, "Pt 5d": {"electrons_per_atom": 9.0, "centre_eV": -3.74, "lower_mark_eV": -4.6, "upper_mark_eV": -2.6}, "Zn 3d": {"electrons_per_atom": 9.9, "centre_eV": -7.38, "lower_mark_eV": -7.5, "upper_mark_eV": -7.3}}, "states_at_the_fermi_level_per_eV_per_atom": 0.59, "mean_states_per_eV_per_atom_in_ranges_from_the_fermi_level": {"−1.5 to 0 eV": 0.57, "−0.3 to 0 eV": 0.57, "0 to 0.3 eV": 0.56, "0 to 1.5 eV": 0.9}, "shares_at_the_fermi_level_percent": {"Sc 3d": 62, "Pt 5d": 8, "Zn 3d": 1, "the rest": 29}, "states_at_the_fermi_level_per_eV_per_atom_of_its_element": {"Sc 3d": 0.73, "Pt 5d": 0.18, "Zn 3d": 0.017}}, "ground_state": {"method": "r²SCAN", "program": "our DFT code", "energy_above_hull_meV_per_atom": 0, "magnetic_order": "none"}, "notes_on_the_results": {"notes": ["Within 1.5 eV of the Fermi level the density of states, per eV and atom and averaged over about 0.1 eV, is highest (1.78) at +1.25 eV. Within 1.5 eV of the Fermi level it is lowest (0.34) at +0.40 eV."]}, "run_times": {"this_property": ["Our DFT code, r²SCAN single point with density of states (4 atoms, 704 k-points, 3,920-point k-mesh for the density of states): 20 s on 4 vCPUs (AMD EPYC)."]}}